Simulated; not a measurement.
{"formula": "FeRh4CuAl2", "space_group": "P4/mmm", "property": "optical response and colour of a metal", "method": {"name": "r²SCAN", "program": "dft", "known_error": "In our tests on 21 metals, its reflectance near 633 nm missed the measured one by 4 percentage points in the median, but by 19 to 28 in copper, TiN and AuAl₂, and in an earlier test by 38 in VN."}, "notes": ["The spectrum is that of independent particles, without local fields or spin–orbit coupling. The free electrons' damping isn't calculated, but taken as 0.1 eV. The transitions between bands are smeared by 0.1 eV, and their lifetimes, which would smooth peaks and dips, are left out.", "A reflectance is a flat surface's at normal incidence, and the colour is that of its mirror reflection in daylight. They and ε are means over polarisations. The film is free-standing and has that mean ε, and the sunlight is AM1.5G. The sphere is far smaller than the wavelength, and a value for a range is a mean over photon energy.", "These are the figures of the magnetic order that is given, and can change much with that order. The plasma energy and colour can be far off if the moments are false.", "The lowest plasmon is taken as the first energy at which ε₁ rises through zero with an ε₂ under 2, or under 5 if that zero is sharp. The strongest peak of energy loss can lie far higher. Over 8 eV ε₁ often grazes zero, so the plasmon can be many eV wide, and another zero could have counted. Its energy hasn't been tested against measurement.", "The remaining notes are on the crystal's structure and ground state.", "r²SCAN puts the magnetic metals Cr, Fe and Co too low in energy beside many of their compounds, so one that has been made can seem unstable, most of all where that element is among its competing phases.", "r²SCAN can give a metal moments that are too large, or that the real one lacks, and can choose the wrong order."], "values": {"unscreened_plasma_energy_of_free_electrons_eV": 4.58, "polarisation_of_plasmon_and_onset": "none, as they are those of the mean ε", "lowest_plasmon_eV": 19.3, "interband_onset_eV": null, "reflectance_percent": {"450 nm": 54, "550 nm": 56, "633 nm": 56, "650 nm": 56}, "permittivity_at_633_nm": {"ε1": 2.7, "ε2": 26}, "interband_ε2": {"0.5 eV": 21, "0.75 eV": 19, "1 eV": 23, "1.25 eV": 27, "1.5 eV": 30, "2 eV": 26, "3 eV": 17, "5 eV": 5.2}, "colour_CIELAB": {"L*": 80, "a*": 0, "b*": 2, "C*": 2}, "sunlight_absorbed_by_an_opaque_piece_percent": 43, "daylight_through_a_10_nm_film_percent": 19, "width_of_hyperbolic_range_eV": 0.0, "absorption_of_a_small_sphere_in_water_um2_per_um3": {"400 to 700 nm": 13, "700 to 1350 nm": 4.4}, "mean_interband_ε2_from_800_to_2500_nm": 24}, "structure": {"cell": {"a": 4.199, "c": 5.949}, "sites": [["Fe", "1a", 0, 0, 0], ["Rh", "4i", 0, 0.5, 0.2486], ["Cu", "1d", 0.5, 0.5, 0.5], ["Al", "1b", 0, 0, 0.5], ["Al", "1c", 0.5, 0.5, 0]], "relaxed_in": "r²SCAN", "starting_structure": "a calculated one from the Open Quantum Materials Database"}, "ground_state": {"method": "r²SCAN", "program": "dft", "energy_above_hull_meV_per_atom": 8, "magnetic_order": "ferromagnetic"}, "notes_on_the_results": {"notes": ["The mean ε₁ first rises through zero at 0.85 eV, but with an ε₂ of 23 that is too damped to count as a plasmon. The lowest zero that is sharp, or has little loss, is the plasmon at 19.30 eV.", "Up to 8 eV, the mean ε₂ of the transitions between bands has local peaks of 30 at 1.5 eV and 6.2 at 6.4 eV. It is already over 1 at 0.3 eV, the lowest energy that is looked at, so no onset is given. A clear window, in which it stays under 1 just above the plasmon, is looked for only where the plasmon lies under 5 eV.", "The absorption of a small sphere of it in water has no strong, clear peak between 0.5 and 5 eV, but rises to 87 μm² per μm³ by 5 eV. The sphere's plasmon needs ε₁ near −3.5 and a small ε₂.", "From 2.09 eV to 2.49 eV, ε₁ is negative for one polarisation and positive for another, and that is the widest of several such stretches. But to count as hyperbolic it has to be larger in size than ε₂ in both, and no such range is 0.05 eV wide. Within that stretch it comes nearest at 2.36 eV, where ε is −1.9 + 21i across c and 0.80 + 21i along c."]}, "run_times": {"this_property": ["r²SCAN single point with independent-particle optics (8 atoms, 1,152 k-points, 59 empty bands, k·p interpolation between the k-points, spin-polarised): 58 min on 4 vCPUs (AMD EPYC)."]}}